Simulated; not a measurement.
{"formula": "Ir4Si5", "space_group": "P2_1/m", "property": "Seebeck coefficient against doping and temperature", "of": {"carriers": "holes"}, "method": {"name": "Boltzmann equation at a constant relaxation time, on r²SCAN's bands with spin–orbit coupling", "program": "The DFT code and BoltzTraP2 26.3.1", "known_error": "In our tests on six undoped semimetals at 300 K, it had the wrong sign in four, and missed the measured coefficients by 9 to 177 μV/K. In later tests with the DFT code on ScAs and WSi₂, whose bands overlap by over 1 eV, it had the right signs, and missed their small coefficients by up to 7 μV/K. Our only test on a doped crystal whose bands overlap by over 0.1 eV in r²SCAN was Cu₃SbSe₄, which is really a semiconductor, and there it missed measured coefficients by up to 340 μV/K. Our checks add no k-points between the lines that a note describes, so a value can occasionally be off by several times what they show, above all where many bands cross near an edge, as in a supercell."}, "notes": ["Each mass is that of one parabolic band with as many holes and the same conductivity or Seebeck coefficient. Those are of the holes alone, and count the undoped crystal's own among them. The Seebeck mass is null where no such band was found.", "The values without an axis are for grains of all orientations side by side. In so low a symmetry the axes are the conductivity's principal ones, which are found anew at each doping and temperature.", "While one sign of carrier conducts, the coefficient depends on how the relaxation time changes with energy, and not on its length. The second set of values has scattering in proportion to the density of states, which in doped crystals missed measurements by more, nearly always falling short, and sometimes had the wrong sign. Among undoped semimetals it had the measured sign in CoSi, NbP, NbAs, TaAs and ScAs, but on r²SCAN's bands not in Fe₂VAl.", "Doping only moves the Fermi level in the static crystal's bands, which is crude at 10²¹ per cm³. Phonon drag and polarons are left out, and whether the crystal can be so doped or so heated isn't calculated."], "caution": "Some of these results are doubtful; see the notes after them.", "values": {"net_doping_per_cm3": [1e+18, 1e+19, 1e+20, 1e+21], "seebeck_coefficient_microvolt_per_K": {"300 K": [-1, -1, -1, -2], "600 K": [-2, -2, -3, -4], "900 K": [-3, -3, -4, -5]}, "seebeck_coefficient_with_scattering_by_density_of_states_microvolt_per_K": {"300 K": [-8, -8, -8, -11], "600 K": [-15, -15, -16, -21], "900 K": [-22, -22, -23, -30]}, "seebeck_coefficient_by_axis_microvolt_per_K": {"best conducting": {"300 K": [0, 0, 0, 0], "600 K": [1, 1, 1, 0], "900 K": [1, 1, 1, 1]}, "second": {"300 K": [null, null, null, null], "600 K": [null, null, null, null], "900 K": [null, null, null, null]}, "third": {"300 K": [-6, -6, -6, -12], "600 K": [null, null, null, -23], "900 K": [null, null, null, null]}}, "conductivity_over_relaxation_time_1e18_per_ohm_m_s": {"300 K": [240, 240, 240, 240], "600 K": [240, 240, 240, 240], "900 K": [240, 240, 240, 240]}, "conductivity_over_relaxation_time_by_axis_1e18_per_ohm_m_s": {"best conducting": {"300 K": [500, 500, 500, 500], "600 K": [500, 500, 500, 500], "900 K": [500, 500, 500, 500]}, "second": {"300 K": [null, null, null, null], "600 K": [null, null, null, null], "900 K": [null, null, null, null]}, "third": {"300 K": [87, 87, 86, 78], "600 K": [null, null, null, 76], "900 K": [null, null, null, null]}}, "undoped_seebeck_coefficient_microvolt_per_K": {"300 K": -1, "600 K": -2, "900 K": -3}, "undoped_seebeck_coefficient_with_scattering_by_density_of_states_microvolt_per_K": {"300 K": -8, "600 K": -15, "900 K": -22}, "undoped_seebeck_coefficient_by_axis_microvolt_per_K": {"best conducting": {"300 K": 0, "600 K": 1, "900 K": 1}, "second": {"300 K": null, "600 K": null, "900 K": null}, "third": {"300 K": -6, "600 K": null, "900 K": null}}, "undoped_conductivity_over_relaxation_time_1e18_per_ohm_m_s": {"300 K": 240, "600 K": 240, "900 K": 240}, "undoped_conductivity_over_relaxation_time_by_axis_1e18_per_ohm_m_s": {"best conducting": {"300 K": 500, "600 K": 500, "900 K": 500}, "second": {"300 K": null, "600 K": null, "900 K": null}, "third": {"300 K": 87, "600 K": null, "900 K": null}}, "undoped_carriers_of_each_sign_per_cm3": {"300 K": 5.3e+21, "600 K": 5.3e+21, "900 K": 5.3e+21}, "fermi_level_below_the_valence_band_top_eV": {"300 K": [1.62, 1.62, 1.63, 1.72], "600 K": [1.62, 1.62, 1.63, 1.71], "900 K": [1.61, 1.61, 1.62, 1.7]}, "conductivity_mass_in_electron_masses": {"300 K": [1.2, 1.2, 1.2, 1.4], "600 K": [1.2, 1.2, 1.2, 1.4], "900 K": [1.2, 1.2, 1.2, 1.4]}, "seebeck_mass_in_electron_masses": {"300 K": [null, null, null, null], "600 K": [null, null, null, null], "900 K": [null, null, null, null]}, "overlap_of_these_bands_eV": 2.71}, "structure": {"cell": {"a": 5.912, "b": 3.622, "c": 12.376, "beta": 100.14}, "sites": [["Ir", "2e", 0.1043, 0.25, 0.2733], ["Ir", "2e", 0.2177, 0.25, 0.0489], ["Ir", "2e", 0.2948, 0.25, 0.7306], ["Ir", "2e", 0.2995, 0.25, 0.5009], ["Si", "2e", 0.0296, 0.25, 0.8583], ["Si", "2e", 0.4677, 0.25, 0.2246], ["Si", "2e", 0.4944, 0.25, 0.922], ["Si", "2e", 0.6438, 0.25, 0.6371], ["Si", "2e", 0.8917, 0.25, 0.4256]], "relaxed_in": "r²SCAN", "starting_structure": "a calculated one from the Materials Project"}, "ground_state": {"method": "r²SCAN", "program": "dft", "energy_above_hull_meV_per_atom": 0, "magnetic_order": "none"}, "notes_on_the_results": {"notes": ["The undoped crystal's own electrons and holes change the coefficient by 10 μV/K or more up to 10²¹ per cm³ at 300 K, up to 10²¹ at 600 K and up to 10²¹ at 900 K, and the second set's often at heavier doping and lower temperature too. Those values, of which some even have their sign reversed, hang on the overlap, and on giving electrons and holes the same relaxation time. HSE06 gives these bands no gap.", "The bands have an overlap of 2.71 eV, against an overlap of 2.76 eV without spin–orbit coupling. A narrow gap or an overlap can change much with the method, and these results with it.", "The sums count the calculated bands' states within 1.2 eV of the band edges, with BoltzTraP2's limit on the Fermi function's argument (fd._FD_XMAX) set to 60. For the second set, our script finds the mean squared velocity at each energy in bins of 0.005 meV, on up to eight randomly shifted k-meshes.", "BoltzTraP2 interpolated the bands from 6,274 k-points that symmetry leaves distinct, and misses further points in and around the overlap by about 7 meV. The crystal's lattice planes lie up to 12.2 Å apart, so each k-point near a band edge was put on a line of 16 across the zone, at right angles to those planes. As a check, the sums were repeated with lines of half as many, and with a Fourier series that is smoother from one line to the next, and on a coarser mesh of the interpolated bands, each time with other random shifts. That changes the given tables of Seebeck coefficients and conductivities by 5% or less, with a coefficient's size taken as at least 86 μV/K and at most 500. Any that it changes by over 5%, or doesn't give, is null, as is an axis's coefficient wherever its conductivity is. So is any mass or power factor that rests on one, or itself changes by over 10%, or whose best doping isn't settled.", "If the real crystal has a gap, even HSE06 may leave it too narrow or closed, since the structure was relaxed without one, which can move the bonds that set it.", "The undoped values hang on the overlap, and the coefficient above all on the assumption that electrons and holes have the same relaxation time.", "No doping that was calculated gives the coefficient the carriers' own sign, so they have no power factor.", "The remaining notes are on the crystal's structure and ground state.", "Learned potentials relaxed some other structures of this formula and put them higher, and DFT didn't calculate them, so one may still be lower."]}, "run_times": {"this_property": ["r²SCAN+SOC single point with band energies, 33 runs (18 atoms, 216 k-points): from 56 s (bands at 46 k-points) to 9.5 min (bands at 210 k-points) on 16 vCPUs, summing to 2.1 h.", "BoltzTraP2, band interpolation and Boltzmann transport, 4 runs (18 atoms, 21 bands): from 3.4 min (3,146 irreducible k-points) to 11 min (6,274 irreducible k-points) on 16 vCPUs, summing to 32 min.", "Together these used 41 vCPU-hours."]}}